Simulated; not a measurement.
{"formula": "Hf3TaC4", "space_group": "Cmmm", "property": "plasma frequency and Fermi velocity", "method": {"name": "r²SCAN", "program": "The DFT code and BoltzTraP2 26.3.1", "known_error": "In our tests on 28 metals, its plasma frequencies missed the measured ones by 13% in the median and were mostly too high, most of all in the magnets Fe and FeSn, at 1.7 and 2.6 times the measured."}, "notes": ["BoltzTraP2 interpolated the bands from 336 irreducible k-points. The sums over the Fermi surface are at 300 K, without spin–orbit coupling. The plasma frequency is Drude's, unscreened. All electrons are taken to have one mean free path λ, which isn't calculated. Correlations that make electrons heavier are left out."], "structure": {"cell": {"a": 6.501, "b": 9.166, "c": 3.245}, "sites": [["Hf", "2a", 0, 0, 0], ["Hf", "4f", 0.25, 0.25, 0.5], ["Ta", "2b", 0.5, 0, 0], ["C", "4h", 0.2569, 0, 0.5], ["C", "4i", 0, 0.2539, 0]], "relaxed_in": "r²SCAN", "starting_structure": "a calculated one from the Alexandria database"}, "values": {"plasma_frequency_eV": 5.53, "rms_fermi_velocity_1e5_m_per_s": 8.93, "resistivity_times_mean_free_path_1e-16_ohm_m2": 14.6, "lowest_plasma_frequency_eV": 5.46, "highest_plasma_frequency_eV": 5.58, "resistivity_times_mean_free_path_along_best_axis_1e-16_ohm_m2": 14.4, "resistivity_times_mean_free_path_along_worst_axis_1e-16_ohm_m2": 14.7}, "ground_state": {"method": "r²SCAN", "program": "dft", "energy_above_hull_meV_per_atom": 0, "magnetic_order": "none"}, "notes_on_the_results": {"notes": ["The plasma frequency is 5.58 eV along b, 5.55 along c and 5.46 along a, with a root mean square of 5.53.", "The resistivity times λ is 14.4 × 10⁻¹⁶ Ω m² along b, 14.6 along c and 14.7 along a, with a harmonic mean of 14.6."]}, "run_times": {"this_property": ["r²SCAN single point with band energies (8 atoms, 432 k-points, bands at 128 k-points): 14 s on 4 vCPUs (AMD EPYC).", "r²SCAN single point with band energies, 2 runs (8 atoms, 432 k-points): 7 s (bands at 336 k-points) and 8 s (bands at 320 k-points) on 16 vCPUs (AMD EPYC).", "BoltzTraP2, band interpolation and Boltzmann transport, 2 runs (8 atoms, 5 bands): 10 s (128 irreducible k-points) and 10 s (336 irreducible k-points) on 4 vCPUs (AMD EPYC).", "Together these used 6.3 vCPU-minutes."]}}